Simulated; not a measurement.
{"formula": "FeIn2SbO7", "space_group": "Imma", "property": "effective masses", "method": {"name": "r²SCAN+U without spin–orbit coupling or phonons, as the bare bands' conductivity masses, averaged over each edge's carriers at 300 K", "program": "The DFT code and BoltzTraP2 26.3.1"}, "notes": ["A carrier's mass is the harmonic mean over directions.", "The distance to the next band is the least at one k-point, among the states within 0.1 eV of the edge.", "The moments are held in their order, which a real crystal may have lost at 300 K. Another order, even of nearly the same energy, can halve or double a heavy mass.", "These masses can depend strongly on the U, and with the same U two codes differed by a quarter in one of our tests. Real carriers in such a crystal may hop as small polarons, which are left out.", "Coordinates of k are in the reciprocal axes of the conventional cell.", "The remaining notes are on the crystal's structure and ground state.", "In our tests on oxides, the gap in r²SCAN with a U missed measured ones by 0.5 eV on average, and was about as often too wide as too narrow.", "r²SCAN+U can choose the wrong magnetic order, or give one to a crystal that really has none."], "caution": "Some of these results are doubtful; see the notes after them.", "values": {"electron_mass_mₑ": 0.27, "electron_masses_by_direction_mₑ": {"along a": 0.26, "along b": 0.27, "along c": 0.27}, "electron_density_of_states_mass_mₑ": 0.26, "effective_density_of_conduction_states_at_300_K_per_cm3": 3.3e+18, "conduction_bottom_at": "Γ", "distance_to_the_next_conduction_band_of_its_spin_eV": 1.3, "hole_mass_mₑ": 3.3, "hole_masses_by_direction_mₑ": {"along a": 2.1, "along b": 2.4, "along c": 49}, "hole_density_of_states_mass_mₑ": 6.5, "effective_density_of_valence_states_at_300_K_per_cm3": 4.2e+20, "valence_top_at": "zone-boundary point k = (0.5, 0.5, 0)", "distance_to_the_next_valence_band_of_its_spin_eV": 0.34}, "structure": {"cell": {"a": 7.099, "b": 7.174, "c": 10.047}, "sites": [["Fe", "4c", 0.25, 0.25, 0.25], ["In", "4a", 0, 0, 0], ["In", "4d", 0.25, 0.25, 0.75], ["Sb", "4b", 0, 0, 0.5], ["O", "4e", 0, 0.25, 0.1502], ["O", "4e", 0, 0.25, 0.576], ["O", "4e", 0, 0.25, 0.8678], ["O", "16j", 0.2051, 0.0322, 0.372]], "relaxed_in": "r²SCAN+U (U = 2.5 eV on Fe)", "starting_structure": "a calculated one from the Alexandria database"}, "ground_state": {"method": "r²SCAN+U", "program": "dft", "energy_above_hull_meV_per_atom": 84, "magnetic_order": "antiferromagnetic"}, "notes_on_the_results": {"notes": ["The gap of these bands, 1.06 eV, is well under HSE06's, 1.96, but HSE06 can overstate the gaps of such compounds, so either may be the nearer."], "on_the_method": {"known_error": "We have no test on magnets or on bands as narrow as its holes', whose masses depend strongly on the functional and the U, and whose real carriers often hop as small polarons."}}, "run_times": {"this_property": ["r²SCAN+U single point with band energies, 7 runs (22 atoms, 144 k-points, spin-polarised): from 17 s (bands at 1 k-point) to 68 s (bands at 300 k-points) on 16 vCPUs (AMD EPYC), summing to 5.4 min.", "BoltzTraP2, band interpolation and Boltzmann transport (22 atoms, 6 bands, 727 irreducible k-points): 25 s on 4 vCPUs (AMD EPYC).", "Together these used 88 vCPU-minutes."]}}